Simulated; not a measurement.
{"formula": "Ni2SeS", "space_group": "I-42d", "property": "relaxed structure and formation energy", "method": {"name": "r²SCAN", "program": "dft", "known_error": "On magnetic metals in our tests, it missed measured formation enthalpies by 0.08 eV per atom and volumes by 2% on average. Its competing phases and elements may have used any of our builds. Put on one zero, their energies agreed within 0.13 meV per atom in nine of ten, but about one magnetic run in fifty ended in another state."}, "notes": ["A learned potential took the relaxation's first steps, and DFT finished it. No distortion of lower symmetry was looked for, except any that an order of spins or orbitals brings, so the crystal may be unstable against one.", "The hull is built from a list of measured and predicted phases of these elements, in the same method. Most of those were relaxed by a learned potential and then loosely by DFT, which in a few left the potential's cell as it was.", "In our tests the cohesive energies of 22 transition metals missed by 0.4 eV per atom on average, and a compound carries its elements' errors in proportion.", "The states at the Fermi level are averaged over about 0.1 eV.", "Our list of phases has no other structure of this formula, so none was compared."], "caution": "Some of these results are doubtful; see the notes after them.", "structure": {"cell": {"a": 5.107, "c": 10.4}, "sites": [["Ni", "8d", 0.2769, 0.25, 0.125], ["Se", "4a", 0, 0, 0], ["S", "4b", 0, 0, 0.5]], "relaxed_in": "r²SCAN", "before_relaxation": {"source": "a calculated one from the Alexandria database", "space_group": "I-42d", "cell": {"a": 5.158, "c": 10.471}, "sites": [["Ni", "8d", 0.2776, 0.25, 0.125], ["Se", "4a", 0, 0, 0], ["S", "4b", 0, 0, 0.5]]}}, "values": {"formation_energy_eV_per_atom": -0.329, "energy_above_hull_meV_per_atom": 89, "cohesive_energy_eV_per_atom": 4.03, "band_gap_eV": 0.0, "states_at_fermi_level_per_eV_per_atom": 0.98, "unenhanced_sommerfeld_coefficient_mJ_per_K2_per_mol_of_atoms": 2.31, "density_g_per_cm3": 5.59, "volume_Å3_per_atom": 16.95, "magnetic_order": "ferromagnetic", "kind_of_order_is_decided_in_this_method": false, "net_moment_μB_per_formula_unit": 0.55, "dimensions_of_bonding": 3, "is_polar": false, "nearest_neighbours_Å": {"Ni–S": 2.15, "Ni–Se": 2.31}, "neighbours": {"Ni": "2 S at 2.15 Å and 2 Se at 2.31 Å [NiS₂Se₂ tetrahedron, angles 104 to 116°]", "Se": "4 Ni at 2.31 Å", "S": "4 Ni at 2.15 Å"}, "shortest_distances_of_other_pairs_Å": {"Ni–Ni": 3.42}, "lowest_mixture_of_other_formulas": [{"formula": "Ni3Se4", "space_group": "Fd-3m", "share_of_atoms": 0.438, "formation_energy_eV_per_atom": -0.368, "structure_is_from": "the Materials Project"}, {"formula": "Ni3S2", "space_group": "R32", "share_of_atoms": 0.312, "formation_energy_eV_per_atom": -0.432, "structure_is_from": "the Materials Project"}, {"formula": "NiS", "space_group": "P6_3/mmc", "share_of_atoms": 0.25, "formation_energy_eV_per_atom": -0.486}], "energy_above_that_mixture_meV_per_atom": 89}, "notes_on_the_results": {"notes": ["Through its 2 Se and 2 S, Ni shares corners with 12 Ni (Ni–S/Se–Ni 106 to 111°).", "The formation energy is relative to ferromagnetic fcc Ni, trigonal Se and orthorhombic S₈.", "The magnetic order is undecided, since the lowest states are too close to rank with confidence. DFT often gives a metal weak moments that the real one lacks, so this one's may not be real."]}, "run_times": {"relaxation_and_ground_state": ["The learned potential PET-OMat, first guess at the structure, which DFT may not use (8 atoms): 9 s on 4 vCPUs (Intel Xeon).", "r²SCAN single point, 8 runs (8 atoms): from 12 s (75 k-points, spin-polarised) to 66 s (800 k-points, spin-polarised) on 4 vCPUs (Intel Xeon), summing to 3.4 min.", "r²SCAN single point, 6 runs (spin-polarised): from 10 s (16 atoms, 196 k-points, light settings) to 51 s (8 atoms, 400 k-points, light settings) on 16 vCPUs, summing to 2.7 min.", "r²SCAN relaxation, 2 runs (8 atoms, 288 k-points, spin-polarised, 6 steps): 10 to 30 s each on 16 vCPUs.", "r²SCAN single point with band energies (8 atoms, 800 k-points, bands at 153 k-points, spin-polarised): 31 s on 16 vCPUs (AMD EPYC).", "Together these used 76 vCPU-minutes."]}}